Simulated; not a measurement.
{"formula": "Ba12FeSi3S20", "space_group": "Pm", "property": "surface energy and band edges", "of": {"face": "(1 0 0)", "terminations": ["S, with 2 Ba at 0.89 Å beneath it as cut", "S, with 2 Ba at 0.79 Å beneath it as cut"]}, "method": {"name": "r²SCAN+rVV10 on a slab", "program": "dft", "known_error": "Magnets with a gap are untested, and on ten faces of other crystals ionisation energies were on average 0.8 eV too low in r²SCAN and 0.4 eV off in HSE06, and up to 1.7 and 1.1 too low."}, "notes": ["The slab was started in the crystal's magnetic order, and no other was tried at the face.", "The moments are sizes, for each element's outermost atoms, however deep those lie. Each is within a sphere whose radius is about 0.4 of its atom's shortest bond, so a change in that bond at the face changes the value by that alone.", "The cut isn't flat, but goes round some atoms.", "The slab's two sides differ, so its energy and stress are their means, and any pair of numbers is in the order of the terminations.", "The slab's atoms weren't shaken in DFT, so any distortion that orders the orbitals at the face may have been missed. In our tests with a U on six faces whose ions have a choice of orbitals, shaking lowered two surface energies, by 12 and 23%.", "The slab is bare and stoichiometric. A learned potential (PET-OMat) chose its cut and starting positions, from which r²SCAN+rVV10 relaxed it, with its middle held. A reconstruction may have been missed.", "The remaining notes are on the crystal's structure and ground state.", "Without a U, the gap in r²SCAN+rVV10 of a compound with moments on an open d shell can be several times too narrow.", "r²SCAN+rVV10 can choose the wrong magnetic order, or give one to a crystal that really has none."], "values": {"mean_surface_energy_J_per_m2": 0.72, "ionisation_energy_eV": [4.81, 4.26], "electron_affinity_eV": [4.38, 3.83], "mean_tensile_surface_stress_averaged_over_directions_N_per_m": -0.1, "outer_atoms_move_out_from_slab_middle_A": [{"S": 0.03}, {"S": 0.12}], "moment_within_spheres_of_topmost_atoms_μB": [{"Fe": 3.34, "S": 0.0}, {"Fe": 3.42, "S": 0.0}], "their_moment_within_spheres_in_the_crystal_μB": [{"Fe": 3.29, "S": 0.01}, {"Fe": 3.29, "S": 0.0}]}, "structure": {"cell": {"a": 8.536, "b": 9.531, "c": 11.88, "beta": 91.11}, "sites": [["Ba", "1a", 0, 0, 0], ["Ba", "1a", 0.2923, 0, 0.4903], ["Ba", "1b", 0.4936, 0.5, 0.4511], ["Ba", "1b", 0.7765, 0.5, 0.9513], ["Ba", "2c", 0.3134, 0.273, 0.792], ["Ba", "2c", 0.4733, 0.2294, 0.1582], ["Ba", "2c", 0.8011, 0.2374, 0.6514], ["Ba", "2c", 0.9656, 0.2696, 0.2947], ["Fe", "1a", 0.7049, 0, 0.3831], ["Si", "1a", 0.5808, 0, 0.8753], ["Si", "1b", 0.0811, 0.5, 0.5718], ["Si", "1b", 0.1962, 0.5, 0.0706], ["S", "1a", 0.0641, 0, 0.7252], ["S", "1a", 0.2095, 0, 0.2382], ["S", "1a", 0.3691, 0, 0.9643], ["S", "1a", 0.5362, 0, 0.6989], ["S", "1a", 0.7581, 0, 0.2007], ["S", "1a", 0.9223, 0, 0.4865], ["S", "1b", 0.0383, 0.5, 0.748], ["S", "1b", 0.2398, 0.5, 0.2472], ["S", "1b", 0.406, 0.5, 0.9804], ["S", "1b", 0.5672, 0.5, 0.71], ["S", "1b", 0.7101, 0.5, 0.2058], ["S", "1b", 0.8693, 0.5, 0.4785], ["S", "2c", 0.0756, 0.3143, 0.0275], ["S", "2c", 0.2007, 0.3142, 0.5308], ["S", "2c", 0.5799, 0.1952, 0.4217], ["S", "2c", 0.7019, 0.1852, 0.918]], "relaxed_in": "r²SCAN+rVV10", "starting_structure": "a calculated one from the Materials Project", "slab": {"atoms": 216, "thickness_A": 25.6, "surface_cell": {"a": 11.88, "b": 19.06, "gamma": 90.0}}}, "ground_state": {"method": "r²SCAN+rVV10", "program": "dft", "energy_above_hull_meV_per_atom": 4, "magnetic_order": "antiferromagnetic"}, "notes_on_the_results": {"notes": ["A calculation of the band edges in HSE06 failed.", "The cut breaks 19.4 Ba–S (3.19 to 3.71 Å) bonds per nm², besides 1.8 Ba–S (3.79 Å) contacts, for the two new faces together.", "Another cut of this face gives 0.76 J/m², as the mean of its two sides."]}, "run_times": {"this_property": ["The learned potential PET-OMat, first guess at the structure, which DFT may not use (72 atoms): 14 s on 4 vCPUs (AMD EPYC).", "The learned potential PET-OMat, screening and relaxations of candidate slabs, 8 runs: from 12 s (at most 96 atoms) to 8.9 min (at most 200 atoms, 8 faces) on 16 vCPUs, summing to 19 min.", "r²SCAN+rVV10 single point, 21 runs (spin-polarised): from 7.3 min (216 atoms, 6 k-points, cell with vacuum) to 74 min (216 atoms, 21 k-points, cell with vacuum) on 32 vCPUs, summing to 7.4 h.", "r²SCAN+rVV10 single point, 16 runs (spin-polarised): from 69 s (72 atoms, 24 k-points) to 21 min (144 atoms, 12 k-points, cell with vacuum) on 16 vCPUs, summing to 89 min.", "r²SCAN+rVV10 relaxation in a fixed cell, 3 runs (spin-polarised, cell with vacuum): from 5.7 min (72 atoms, 6 k-points, 6 steps) to 7.2 min (144 atoms, 6 k-points, 6 steps) on 16 vCPUs, summing to 19 min.", "r²SCAN+rVV10 relaxation in a fixed cell, 8 runs (spin-polarised, cell with vacuum): from 3.8 min (144 atoms, 4 k-points, 6 steps) to 46 min (216 atoms, 10 k-points, 6 steps) on 32 vCPUs, summing to 2.0 h.", "r²SCAN+rVV10 single point with band energies, 3 runs (spin-polarised): from 21 s (72 atoms, 4 k-points, bands at 1 k-point) to 29 min (144 atoms, 12 k-points, bands at 17 k-points, cell with vacuum) on 16 vCPUs, summing to 30 min.", "r²SCAN+rVV10 single point with band energies, 2 runs (216 atoms, 15 k-points, bands at 9 k-points, spin-polarised, cell with vacuum): 29 to 51 min each on 32 vCPUs (Intel Xeon).", "HSE06 single point with band energies, 2 runs (72 atoms, 4 k-points, bands at 3 k-points, spin-polarised): 3.2 to 3.4 min each on 32 vCPUs (AMD EPYC).", "PBEsol+U single point, 4 runs (72 atoms, 2 k-points, spin-polarised): 44 to 68 s each on 4 vCPUs (AMD EPYC), summing to 3.6 min.", "PBEsol+U search for the lowest filling of the orbitals (72 atoms, 2 k-points, spin-polarised, light settings): 2.0 min on 4 vCPUs (AMD EPYC).", "HSE06 single point (72 atoms, 4 k-points, spin-polarised, cell with vacuum): 15 min on 16 vCPUs (Intel Xeon).", "HSE06 single point, out of memory, 3 runs (144 atoms, spin-polarised, cell with vacuum): from 22 s (3 k-points) to 90 s (4 k-points) on 16 vCPUs, summing to 2.8 min.", "Together these used 393 vCPU-hours.", "These runs were for 9 cuts of its faces together."]}}